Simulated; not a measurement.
{"formula": "LaAcO2Se", "space_group": "I4mm", "property": "refractive index and optical absorption", "method": {"name": "r²SCAN by independent particles, moved to HSE06's gap, without excitons, local fields, phonons or spin–orbit coupling", "program": "dft", "known_error": "In our tests on 54 crystals with direct gaps over 1.2 eV, it missed the refractive index measured below the gap by 3% on average, while Abbe numbers were about a quarter too high, and absorption near the edge was often only half the measured."}, "notes": ["r²SCAN misplaces the f levels of La, so the transitions from or to them are unreliable.", "The onsets share the error of HSE06's gap. In our tests on 150 semiconductors to which it gave 1 to 4 eV, HSE06 missed the measured gap by 0.3 eV on average, and was up to about 1 eV too narrow in ionic ones.", "Coordinates of k are in the reciprocal axes of the conventional cell.", "The remaining notes are on the crystal's structure and ground state.", "The gap in r²SCAN is typically 20 to 30% too narrow, by our tests.", "With spin–orbit coupling a gap in r²SCAN is usually too narrow, so it needn't be nearer the real one than the gap without."], "caution": "Some of these results are doubtful; see the notes after them.", "values": {"refractive_index_at_long_wavelengths": 2.28, "electronic_permittivity": 5.19, "refractive_index_at_589_nm": 2.38, "refractive_index_at_589_nm_by_polarisation": {"across c": 2.41, "along c": 2.3}, "birefringence_at_long_wavelengths": 0.085, "birefringence_at_589_nm": 0.113, "abbe_number": 17, "onset_of_direct_absorption_at_1_per_μm_eV": 3.6, "onset_above_band_gap_eV": 0.13, "onset_of_direct_absorption_at_10_per_μm_eV": 3.9, "direct_absorption_at_589_nm_per_μm": 0, "efficiency_of_an_ideal_solar_cell_0.5_μm_thick_by_direct_absorption_percent": 0.8}, "structure": {"cell": {"a": 4.087, "c": 13.022}, "sites": [["La", "2a", 0, 0, 0], ["Ac", "2a", 0, 0, 0.3038], ["O", "4b", 0, 0.5, 0.4077], ["Se", "2a", 0, 0, 0.6531]], "relaxed_in": "r²SCAN", "starting_structure": "a calculated one from the Alexandria database"}, "ground_state": {"method": "r²SCAN", "program": "dft", "energy_above_hull_meV_per_atom": 7, "magnetic_order": "none"}, "notes_on_the_results": {"notes": ["Every transition is moved up by 0.44 eV, which makes the least direct gap 3.60 eV, as in HSE06. The band gap in HSE06 is 3.47 eV, and without phonons nothing is absorbed between the two.", "The transition across r²SCAN's least direct gap, at the zone-boundary point k = (0, 0, 1), is allowed: its Kane energy 2|p|²/m is 3.57 eV, as a mean over polarisations (5.4 across c and 0.00 along c). That is summed over the 2 transitions within about 0.03 eV of the lowest.", "Some polarisation reaches 1 per μm at 3.60 eV, and at 4.19 eV all of them do, a spread of 0.58 eV. By axis, it is first reached at 3.60 eV across c and 4.19 eV along c.", "Up to 11 eV, the mean ε₂, smoothed by 0.1 eV, has peaks of 7.9 at 5.6 eV and 8.5 at 6.9 eV.", "Spin–orbit coupling, which is left out, narrows the least direct gap by 0.20 eV, and may move the onsets by as much."]}, "run_times": {"this_property": ["HSE06 single point with band energies (5 atoms, 75 k-points, bands at 3 k-points): 13 s on 16 vCPUs (Intel Xeon).", "r²SCAN single point with independent-particle optics, 2 runs (5 atoms, 147 k-points): 15 s (1 k-point for the optics, 35 empty bands) and 2.7 min (46 empty bands, k·p interpolation between the k-points) on 4 vCPUs (Intel Xeon).", "Together these used 15 vCPU-minutes."]}}